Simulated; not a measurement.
{"material": "amorphous SiO₂/largely crystalline HfO₂ with an oxide layer of 75% Mo and 25% In", "family": "dipole layers between amorphous silica and largely crystalline hafnia", "design": {"dopant": "Mo", "codopant": "In", "share": 25}, "added_cations_1e14_per_cm2": {"In": 1.81, "Mo": 5.44}, "method": "Learned potentials made this structure. NEP89 quenched the two films, and PET-MAD relaxed them, and then, with every mass set to 25 u, melted the middle of the stack at 5000 K, held it at 3200 K for 4.5 ps, cooled it to 1400 K in 9 ps and then to 100 K, and relaxed it. r²SCAN at 500 eV (PAW, Γ point, dipole correction) then relaxed it for up to 12 steps, towards 0.12 eV/Å. Atoms tagged 0 stayed where the potentials put them, and those tagged 2 moved as one body. The undoped stacks' and crystalline oxides' values were calculated beforehand in the DFT code, with the same PAW files. A threshold shift is the vacuum step of a blank, which is the same stack with a layer of HfO₂, less this stack's.", "check_against_measurements": "This method missed its check: for six elements, differences between mean shifts were 0.32 V off, where 0.25 was allowed and predicting no change gives 0.44. That supports a large change's direction, and not its size. The other quantities are unchecked. No measured shift was compared for In. No measured shift was compared for Mo.", "limits": "There is no silicon channel, gate metal or fixed charge, and the layer was put at the interface by hand. The potentials have no explicit long-range electrostatics. PET-MAD's energies favour large dipoles more than r²SCAN's do, so it probably exaggerates differences between layers. The slab's free faces can set its gap. The melt's height is fixed by an assumed volume for each oxide, which the added thickness mostly repeats.", "note": "This is one small glass. Its step scatters from glass to glass by 0.6 to 1.2 V, depending on the layer, so only the mean of many is a prediction. A state's shares are as the DFT code divides it among the atoms, and another division would give other shares.", "zero_of_the_shifts": "The blank only adds HfO₂ to HfO₂, which should shift nothing, yet its vacuum step lies 0.26 ± 0.05 V from that of the stack with no layer, for an unknown cause. So the zero of these shifts is unsure by about that much, and those from the blank were mostly more negative than the measured ones.", "threshold_shift_of_all_cells_V": {"mean": -0.289, "standard_error": 0.073, "cells": 125, "mean_from_the_stack_with_no_layer": -0.028}, "r2SCAN": {"vacuum_step_hafnia_less_silica_eV": -0.306, "slab_gap_eV": 1.889, "highest_filled_state_shares": {"O": 0.94, "Si": 0.0, "Hf": 0.05, "Mo": 0.0, "In": 0.01}, "lowest_empty_state_shares": {"O": 0.37, "Si": 0.0, "Hf": 0.04, "Mo": 0.59, "In": 0.0}, "threshold_shift_V": -0.61, "largest_force_left_eV_per_angstrom": 0.642, "dopants": {"In": {"effective_coordination_number": 5.65, "oxygen_bond_angstrom": 2.155, "share_of_its_oxygens_on_Si": 0.0, "share_of_its_oxygens_on_Hf": 1.0}, "Mo": {"effective_coordination_number": 4.0, "oxygen_bond_angstrom": 1.786, "share_of_its_oxygens_on_Si": 0.32, "share_of_its_oxygens_on_Hf": 0.36}}, "Si_O_Si_bridges": 43, "oxygens_on_one_Si": 10, "O_O_bonds": 0}, "structure_from_the_learned_potentials": {"cell_angstrom": [10.5, 10.5, 31.0], "elements": "O O O O O O O O O O Si O O Si O Si O Si Si Si O O Si O Si Si O O O O O O O O O Si Si Si Si O O O O Si Si Si Si O O O O O O Si O Si Si Si O Si Si O O O Si O O O O O O O O O Hf O O Hf O O O O Hf Hf O Hf Hf O O O O O O O Hf Hf Hf O O O Hf O O O O Hf O O O O O Hf Hf O O O O Hf O O O Hf Hf O O Hf Hf O O O Hf O Hf O O Hf Hf O Hf O Hf O O O O O O O Mo O O O In O O O O Mo In Mo O O O Mo O O O O O Mo O O Mo", "tags": "11111101011001100110110011000111111010000000110010101101010001010100000021221212222211112112111112211221111222121222221121212211222221111121221111111111111111111111111111111", "positions_angstrom": [[1.44, 5.499, 12.037], [3.47, 6.928, 12.654], [9.274, 9.889, 11.035], [1.22, 0.425, 10.294], [9.609, 3.796, 10.627], [9.329, 3.662, 13.35], [4.453, 9.65, 7.055], [8.668, 1.69, 11.953], [8.537, 1.467, 6.606], [9.466, 6.236, 11.494], [3.066, 5.534, 11.9], [7.376, 3.233, 5.293], [0.946, 4.693, 7.295], [3.717, 2.548, 12.644], [5.706, 0.003, 10.772], [6.876, 3.673, 9.217], [5.668, 2.308, 6.818], [5.631, 0.166, 12.365], [1.619, 1.987, 10.559], [7.638, 4.477, 6.334], [7.406, 4.852, 10.214], [6.962, 2.126, 9.732], [7.037, 1.801, 6.078], [3.736, 7.984, 9.114], [9.697, 2.923, 11.981], [10.309, 10.246, 9.825], [4.227, 7.091, 6.707], [0.634, 2.072, 6.887], [2.06, 8.692, 7.188], [8.067, 0.775, 15.852], [3.754, 4.191, 12.547], [3.68, 5.71, 10.395], [7.144, 10.308, 12.849], [0.721, 2.411, 11.852], [4.186, 0.702, 16.358], [10.15, 5.696, 7.319], [4.23, 4.669, 17.33], [1.544, 3.213, 7.624], [5.978, 0.838, 9.465], [6.539, 0.26, 5.701], [0.088, 8.867, 9.021], [5.784, 6.479, 8.684], [7.687, 3.846, 7.832], [4.573, 2.698, 7.944], [4.801, 7.858, 12.544], [4.685, 6.87, 9.814], [0.469, 8.68, 7.439], [9.09, 5.178, 6.194], [5.462, 7.512, 11.112], [5.279, 3.87, 8.859], [4.631, 9.452, 12.806], [10.352, 9.984, 6.663], [3.091, 2.04, 11.239], [8.648, 0.141, 12.346], [9.738, 0.863, 8.793], [0.134, 6.297, 12.654], [5.798, 6.813, 7.076], [9.007, 5.246, 10.27], [4.536, 1.378, 8.9], [9.944, 0.983, 7.193], [3.575, 8.362, 7.525], [4.599, 7.999, 19.286], [6.461, 5.6, 6.247], [2.928, 2.247, 14.048], [6.073, 9.755, 6.918], [5.096, 1.648, 12.793], [9.519, 5.755, 8.812], [6.605, 8.215, 6.766], [3.15, 3.108, 7.283], [6.627, 10.364, 8.334], [1.504, 2.949, 9.212], [10.481, 7.232, 6.922], [4.668, 1.364, 23.889], [6.054, 3.013, 20.685], [1.165, 8.086, 25.279], [1.163, 9.34, 23.696], [9.987, 7.479, 18.027], [6.414, 5.501, 24.179], [2.955, 7.937, 21.49], [1.168, 6.614, 23.891], [6.414, 4.126, 25.649], [8.162, 9.342, 23.696], [9.915, 5.503, 24.179], [4.667, 2.834, 25.28], [3.072, 2.921, 21.269], [10.028, 6.524, 20.24], [9.845, 1.03, 20.264], [8.385, 4.811, 19.607], [8.165, 6.617, 23.889], [3.333, 3.382, 16.784], [8.101, 10.28, 20.001], [1.168, 4.088, 23.699], [6.515, 5.172, 22.082], [8.287, 2.089, 21.143], [6.518, 1.12, 20.319], [1.401, 3.91, 21.541], [2.949, 6.49, 20.047], [2.917, 1.686, 25.706], [2.915, 4.127, 25.657], [1.249, 5.307, 20.074], [7.646, 4.236, 17.759], [9.91, 1.688, 25.706], [2.917, 6.938, 25.707], [6.466, 0.147, 22.053], [6.297, 0.447, 18.116], [8.062, 4.019, 21.473], [1.915, 10.136, 13.981], [6.414, 9.378, 25.654], [8.166, 1.369, 23.88], [4.665, 6.616, 23.887], [2.659, 9.406, 17.758], [9.913, 0.252, 24.18], [4.629, 4.085, 21.603], [6.414, 6.935, 25.706], [9.915, 6.937, 25.705], [4.671, 9.341, 23.694], [4.662, 4.089, 23.698], [2.915, 0.252, 24.179], [2.927, 5.377, 22.034], [1.531, 1.179, 16.454], [1.164, 1.364, 23.896], [1.327, 9.173, 21.571], [4.667, 8.086, 25.279], [9.942, 0.003, 22.013], [2.915, 9.379, 25.648], [8.165, 2.836, 25.275], [4.531, 9.668, 18.215], [4.64, 5.499, 15.911], [8.165, 4.093, 23.693], [6.42, 1.685, 25.703], [8.164, 8.086, 25.28], [9.914, 4.129, 25.65], [6.417, 0.249, 24.178], [5.28, 8.399, 16.606], [2.796, 10.463, 22.138], [0.803, 9.18, 18.196], [8.147, 8.968, 21.575], [9.812, 5.151, 21.905], [1.165, 2.837, 25.283], [9.616, 10.252, 13.611], [2.916, 5.499, 24.183], [9.91, 9.379, 25.651], [7.012, 6.352, 17.762], [0.978, 10.3, 19.902], [7.973, 3.536, 15.746], [10.209, 5.84, 14.146], [8.119, 2.252, 18.296], [0.368, 8.964, 15.932], [0.526, 9.229, 14.213], [8.22, 7.453, 20.093], [3.03, 7.734, 15.215], [6.302, 8.118, 21.597], [4.558, 9.306, 21.594], [4.731, 5.499, 20.21], [10.048, 7.936, 21.686], [1.208, 7.798, 19.69], [5.655, 4.071, 17.816], [4.623, 7.26, 15.46], [6.279, 6.8, 19.961], [8.057, 0.541, 17.506], [9.166, 5.384, 16.754], [0.274, 2.692, 20.525], [0.311, 3.428, 15.682], [8.39, 7.376, 17.068], [0.559, 7.87, 12.939], [7.872, 9.039, 17.478], [9.827, 0.224, 18.086], [3.3, 5.677, 18.116], [4.701, 0.162, 19.963], [9.498, 4.323, 15.153], [5.621, 7.376, 13.898], [8.348, 7.483, 15.378], [2.969, 1.832, 15.879]]}, "structure_after_r2SCAN": {"cell_angstrom": [10.5, 10.5, 31.0], "elements": "O O O O O O O O O O Si O O Si O Si O Si Si Si O O Si O Si Si O O O O O O O O O Si Si Si Si O O O O Si Si Si Si O O O O O O Si O Si Si Si O Si Si O O O Si O O O O O O O O O Hf O O Hf O O O O Hf Hf O Hf Hf O O O O O O O Hf Hf Hf O O O Hf O O O O Hf O O O O O Hf Hf O O O O Hf O O O Hf Hf O O Hf Hf O O O Hf O Hf O O Hf Hf O Hf O Hf O O O O O O O Mo O O O In O O O O Mo In Mo O O O Mo O O O O O Mo O O Mo", "tags": "11111101011001100110110011000111111010000000110010101101010001010100000021221212222211112112111112211221111222121222221121212211222221111121221111111111111111111111111111111", "positions_angstrom": [[1.598, 5.439, 11.846], [3.605, 6.851, 12.664], [9.282, 9.93, 11.005], [1.256, 0.417, 10.254], [9.603, 3.711, 10.532], [9.45, 3.841, 13.211], [4.453, 9.65, 7.055], [8.697, 1.709, 12.051], [8.537, 1.467, 6.606], [9.586, 6.16, 11.458], [3.22, 5.487, 11.856], [7.376, 3.233, 5.293], [0.946, 4.693, 7.295], [3.809, 2.521, 12.607], [5.736, -0.031, 10.756], [6.876, 3.673, 9.217], [5.668, 2.308, 6.818], [5.674, 0.112, 12.351], [1.651, 1.976, 10.548], [7.638, 4.477, 6.334], [7.428, 4.841, 10.22], [6.958, 2.126, 9.736], [7.037, 1.801, 6.078], [3.736, 7.984, 9.114], [9.735, 2.931, 11.944], [10.333, 10.254, 9.812], [4.227, 7.091, 6.707], [0.634, 2.072, 6.887], [2.06, 8.692, 7.188], [8.637, 1.057, 15.538], [3.907, 4.148, 12.486], [3.805, 5.692, 10.361], [7.19, 10.271, 12.834], [0.745, 2.387, 11.832], [4.69, 0.98, 16.101], [10.15, 5.696, 7.319], [4.844, 4.775, 17.013], [1.544, 3.213, 7.624], [5.978, 0.838, 9.465], [6.539, 0.26, 5.701], [0.088, 8.867, 9.021], [5.784, 6.479, 8.684], [7.687, 3.846, 7.832], [4.573, 2.698, 7.944], [4.913, 7.814, 12.572], [4.728, 6.91, 9.82], [0.469, 8.68, 7.439], [9.09, 5.178, 6.194], [5.525, 7.547, 11.094], [5.279, 3.87, 8.859], [4.685, 9.41, 12.819], [10.352, 9.984, 6.663], [3.123, 2.026, 11.229], [8.682, 0.14, 12.344], [9.738, 0.863, 8.793], [0.35, 6.272, 12.498], [5.798, 6.813, 7.076], [9.038, 5.195, 10.256], [4.536, 1.378, 8.9], [9.944, 0.983, 7.193], [3.575, 8.362, 7.525], [5.294, 8.22, 19.097], [6.461, 5.6, 6.247], [3.071, 2.285, 14.055], [6.073, 9.755, 6.918], [5.168, 1.61, 12.745], [9.519, 5.755, 8.812], [6.605, 8.215, 6.766], [3.15, 3.108, 7.283], [6.627, 10.364, 8.334], [1.504, 2.949, 9.212], [10.481, 7.232, 6.922], [5.29, 1.61, 23.496], [6.708, 3.251, 20.4], [1.787, 8.331, 24.886], [1.785, 9.584, 23.302], [10.573, 7.688, 17.672], [7.036, 5.746, 23.785], [3.546, 8.173, 21.14], [1.79, 6.859, 23.498], [7.036, 4.371, 25.255], [8.784, 9.586, 23.303], [10.537, 5.748, 23.785], [5.289, 3.079, 24.887], [3.638, 3.152, 20.869], [10.643, 6.777, 19.862], [10.443, 1.305, 19.843], [8.976, 5.054, 19.316], [8.787, 6.862, 23.495], [3.704, 3.575, 16.817], [8.701, 10.516, 19.598], [1.79, 4.333, 23.306], [7.123, 5.47, 21.65], [8.923, 2.303, 20.823], [7.144, 1.368, 19.943], [1.979, 4.177, 21.125], [3.578, 6.782, 19.702], [3.539, 1.931, 25.313], [3.537, 4.372, 25.264], [1.898, 5.573, 19.636], [8.154, 4.377, 17.547], [10.532, 1.933, 25.313], [3.539, 7.183, 25.313], [7.104, 0.387, 21.662], [6.859, 0.666, 17.705], [8.684, 4.222, 21.148], [1.987, 10.266, 13.326], [7.036, 9.623, 25.261], [8.788, 1.614, 23.487], [5.287, 6.861, 23.494], [3.351, 9.527, 17.482], [10.535, 0.497, 23.786], [5.188, 4.273, 21.221], [7.036, 7.18, 25.312], [10.537, 7.182, 25.311], [5.293, 9.586, 23.3], [5.284, 4.334, 23.304], [3.537, 0.497, 23.785], [3.535, 5.612, 21.636], [2.066, 1.178, 16.602], [1.786, 1.609, 23.502], [1.93, 9.47, 21.177], [5.289, 8.33, 24.885], [10.572, 0.255, 21.592], [3.537, 9.624, 25.254], [8.787, 3.081, 24.882], [5.215, 9.81, 17.906], [5.277, 5.278, 15.477], [8.787, 4.338, 23.3], [7.042, 1.93, 25.31], [8.786, 8.331, 24.886], [10.536, 4.374, 25.257], [7.039, 0.494, 23.785], [5.781, 8.429, 16.393], [3.416, 10.705, 21.731], [1.459, 9.436, 17.801], [8.782, 9.227, 21.194], [10.465, 5.383, 21.519], [1.787, 3.082, 24.89], [9.695, 10.172, 13.54], [3.538, 5.744, 23.79], [10.532, 9.624, 25.258], [7.568, 6.468, 17.432], [1.592, 10.589, 19.483], [8.304, 3.714, 15.594], [10.671, 5.833, 14.035], [8.711, 2.398, 18.109], [0.974, 9.149, 15.605], [0.754, 9.276, 13.881], [8.823, 7.704, 19.67], [3.392, 7.606, 15.237], [6.966, 8.347, 21.316], [5.196, 9.522, 21.216], [5.269, 5.642, 19.765], [10.654, 8.18, 21.301], [1.816, 8.071, 19.316], [6.172, 4.129, 17.647], [4.976, 7.143, 15.496], [6.922, 6.888, 19.82], [8.627, 0.719, 17.175], [9.779, 5.434, 16.582], [0.867, 2.977, 20.066], [0.628, 3.275, 15.412], [8.94, 7.547, 16.827], [0.741, 7.863, 12.668], [8.392, 9.229, 17.104], [10.378, 0.371, 17.687], [4.16, 6.175, 17.514], [5.341, 0.398, 19.612], [9.907, 4.366, 15.021], [5.835, 7.355, 13.831], [9.003, 7.583, 15.132], [3.345, 2.023, 15.881]]}, "run_times": ["melt and quench of 2 cells with the learned potential PET-MAD, 64 runs (173 atoms): 3,303 to 6,552 s each on 4 vCPUs (AMD EPYC).", "r²SCAN relaxation, 128 runs (173 atoms): 122 to 1,024 s each on 16 vCPUs (AMD EPYC, Intel Xeon).", "HSE06 single point, 3 runs (173 atoms): 577 to 1,211 s each on 16 vCPUs (AMD EPYC, Intel Xeon)."]}